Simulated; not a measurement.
{"property": "nucleation of a metal on a surface: a small cluster, flat against heaped", "metal": "Rh", "atoms": 3, "substrate": "bare monoclinic WO₃(001)", "series": ["Rh clusters on bare monoclinic WO₃(001), by the number of atoms", "Clusters of 3 atoms on bare monoclinic WO₃(001), by the metal", "Clusters of 3 Rh atoms, by the substrate"], "slab": "The slab was cut from the bulk crystal, with 4 layers of octahedra, of which the lowest 2 are held. Half of the outer W keep their upright O. Its back is bare and relaxed. Its cell has 128 atoms. The crystal's relaxed lattice is up to 2.5% from the measured one (Acta Cryst. B 25, 1420), and the slab's W planes lie 3 to 4% further apart than in that relaxed crystal. A metal can give electrons to this oxide's low empty band. Its energies would then depend more on the cell, the k-mesh and any self-trapping, which weren't tested here.", "method": "Plane-wave PAW DFT, with a dipole correction, a 2×2 k-mesh and 0.03 eV of Gaussian smearing, from which the energies are extrapolated to none. r²SCAN+rVV10 (cutoff 570 eV) chose the structures. PBEsol (510 eV) and rev-vdW-DF2 (510 eV) relaxed those again wherever they give a value, with no wider search. All are on r²SCAN+rVV10's lattice. In the DFT code each final energy had a search for lower electronic states with collinear spins, which doesn't try every magnetic order. There is no spin–orbit, zero-point or thermal term, and no vibrations were calculated. The free atom is in each method's lowest state, which needn't be the real atom's.", "search": "The learned potentials PET-MAD-S v1.6.0 and PET-OMat-S v1.0.0 (with D3) and a third one relaxed 454 random, grown and altered starts, some of them as deep as the lone adatom, and any that split or came within 4.3 Å of its periodic image was dropped. r²SCAN+rVV10 at 450 eV on a 1×1 k-mesh shifted off Γ began to relax 24 of their low structures, and went on with 11, of which 3 had the full settings. A potential also chose some of the relaxations' steps, but every structure here ends on DFT's own forces (at most 0.06 eV/Å, or 0.08 in the other relaxed methods).", "definitions": "A cluster is heaped if an atom sits on top of others, or stands over 1.2 Å above one and clearly further from the slab, so an upright one counts. Any other is called flat, and can be tilted, puckered or even three-dimensional. Either may be a saddle. One under which a bond of the slab has parted counts apart, as reacted. Reactions, alloying and defects weren't searched for. But for their difference, the energies are of the lower of flat and heaped, and a positive binding is a gain.", "known_errors": "This method missed our own marks against measurements. In r²SCAN+rVV10, dimers' binding on metals had a median error of 47% (0.09 eV; always guessing the measured median gives 34%), too strong in 6 of 14, with the right sign in 10 of 11 changes over 0.1 eV. Lone atoms' binding, nearly all on metals, had a median error of 26% (0.53 eV; always guessing the measured median gives 15%), too strong in 21 of 26, with the right sign in 48 of 62 changes over 0.1 eV. Whether the flat cluster of six is the lower gave the observed wetting in 50 of 59 pairs, and wrongly said 'wets' in 9 and 'does not wet' in 0, while guessing that metals alone are wetted gets 50. No nitride, silica or passivated face was among these. A search of twice the effort from another seed, on 25 random pairs of this sort, ended over 0.1 eV lower for 8 of 129 structures and as much higher for 1 (by at most 1.2 eV, or 11% of that one's binding against free atoms). It found 6 forms that the first hadn't, and missed 3. With a denser mesh (and a metal one layer thicker) or a wider sheet, the binding per atom of 12 clusters of four against free atoms moved by at most 0.09 eV (2%). Heaped less flat moved by at most 0.11 eV (10% of its mean size), but for one case whose new search missed the lowest heap, by 2.0 eV.", "doubts": ["Some of these results are doubtful; see the notes after them."], "note": "Its flat form's atoms differ in height by 0.9 Å, so that form isn't a level layer.", "energies_eV": {"heaped less flat, for the whole cluster (positive if flat is lower)": {"r²SCAN+rVV10": 0.56, "PBEsol": 0.46, "rev-vdW-DF2": 0.57}, "binding per atom, against lone adatoms": {"r²SCAN+rVV10": -0.03, "PBEsol": 0.34, "rev-vdW-DF2": 0.37}, "binding of the last atom, against a lone adatom": {"r²SCAN+rVV10": 0.25, "PBEsol": 0.94, "rev-vdW-DF2": 0.96}, "energy per atom over the bulk metal": {"r²SCAN+rVV10": 2.33, "PBEsol": 2.42, "rev-vdW-DF2": 2.36}, "binding per atom, against free atoms": {"r²SCAN+rVV10": 3.46, "PBEsol": 4.26, "rev-vdW-DF2": 3.75}}, "agreement_on_the_sign": {"heaped less flat, for the whole cluster (positive if flat is lower)": "all 3 methods agree", "binding per atom, against lone adatoms": "too close to tell, as a value is within 0.04 eV of zero"}, "structures_in_r²SCAN+rVV10": {"surface_cell_ang": [[10.42, 0.0], [-0.04, 10.42]], "flat": {"shape": "planar", "raised_atoms": 0, "distances_between_neighbours_ang": [2.39, 2.48, 2.99], "each_atom's_nearest_in_the_slab_ang": ["O 2.09", "O 2.01, O 2.09, O 2.11", "O 2.03, O 2.06"], "heights_over_the_clean_slab's_highest_atom_but_H_ang": [0.34, -0.58, -0.5], "largest_move_of_a_slab_atom_but_H_ang": 0.74, "bader_charge_e": 1.26, "atoms'_Hirshfeld_moments_muB": [1.3, 0.4, 0.3], "moment_of_the_cell_muB": 1.9, "work_function_eV": 5.66, "binding_within_the_cluster_lifted_off_and_frozen_eV": 5.14, "binding_of_that_frozen_cluster_to_the_slab_eV": 5.23, "distance_to_its_periodic_image_ang": 7.8, "atoms_from_its_middle_ang": ["Rh -0.39 -1.07 0.58", "Rh 1.57 -0.06 -0.33", "Rh -1.18 1.12 -0.25"], "nearest_slab_atoms_ang": ["O 0.72 1.68 0.21", "O -2.85 0.78 -1.40", "O 0.28 -2.96 0.00", "O 2.07 -1.72 -1.50", "O 2.43 0.78 -2.07", "O -0.67 3.13 -1.52", "W 0.75 1.81 -1.77", "O -0.24 0.56 -2.74", "W -1.76 -0.65 -2.23", "W 3.62 -0.74 -2.20", "O -0.54 -2.04 -2.32", "O -3.19 3.46 -1.49", "W 0.83 -3.26 -1.65"]}, "heaped": {"shape": "planar", "raised_atoms": 1, "distances_between_neighbours_ang": [2.48, 2.49, 2.52], "each_atom's_nearest_in_the_slab_ang": ["O 2.04, O 2.10, O 2.12", "O 1.90", "O 2.16, O 2.18, O 2.26"], "heights_over_the_clean_slab's_highest_atom_but_H_ang": [-0.7, 1.2, -0.26], "largest_move_of_a_slab_atom_but_H_ang": 0.48, "bader_charge_e": 1.41, "atoms'_Hirshfeld_moments_muB": [0.1, -0.1, 0.9], "moment_of_the_cell_muB": 0.5, "work_function_eV": 4.77, "binding_within_the_cluster_lifted_off_and_frozen_eV": 5.53, "binding_of_that_frozen_cluster_to_the_slab_eV": 4.29, "distance_to_its_periodic_image_ang": 8.5, "atoms_from_its_middle_ang": ["Rh 1.00 -0.69 -0.78", "Rh -0.59 -0.66 1.12", "Rh -0.41 1.35 -0.34"], "nearest_slab_atoms_ang": ["O -1.65 -1.66 -0.11", "O -0.59 -0.14 -1.93", "O 2.88 -1.46 -0.25", "O 2.02 -0.56 -2.63", "O -0.13 2.57 -2.10", "O -1.81 3.12 -0.17", "W 0.95 1.08 -2.60", "O -0.28 -2.84 -2.22", "W 3.49 -1.63 -1.91", "W -1.79 3.59 -1.86", "O 2.32 -3.18 -2.28", "W -1.80 -1.72 -1.90", "O -2.85 2.08 -2.42"]}}, "lone_adatom": {"binding_against_the_free_atom_eV": {"r²SCAN+rVV10": 3.49, "PBEsol": 3.92, "rev-vdW-DF2": 3.38}, "in_r²SCAN+rVV10": {"each_atom's_nearest_in_the_slab_ang": ["O 2.09, O 2.23, O 2.28, O 2.37"], "heights_over_the_clean_slab's_highest_atom_but_H_ang": [-0.2], "largest_move_of_a_slab_atom_but_H_ang": 0.57, "bader_charge_e": 0.81, "atoms'_Hirshfeld_moments_muB": [1.7], "moment_of_the_cell_muB": 1.8, "work_function_eV": 5.88}}, "free_atom's_unpaired_electrons": {"r²SCAN+rVV10": 3.0, "PBEsol": 3.0, "rev-vdW-DF2": 3.0, "HSE06+D3(BJ)": 3.0}, "bulk_metal_cohesive_energy_eV": {"r²SCAN+rVV10": 5.79, "PBEsol": 6.67, "rev-vdW-DF2": 6.11}, "clean_slab_in_r²SCAN+rVV10": {"band_edges_from_the_vacuum_on_a_2x2_mesh_through_Gamma_eV": [-8.25, -6.91]}, "other_runs": "Those of the lone adatom, the clean slab and the other references are in this pair's record of two atoms, and each smaller cluster's in its own.", "notes_on_the_results": {"doubts": ["An atom of the heaped cluster of 2 lies 0.8 Å below the slab's highest atom but H, and so in the surface or a hollow of it.", "An atom of the heaped cluster lies 0.7 Å below the slab's highest atom but H, and so in the surface or a hollow of it.", "The program questioned the state or energy of the lone adatom in HSE06+D3(BJ) (dispersion_reference_change), the flat cluster of 2 in HSE06+D3(BJ) (dispersion_reference_change, excitonic_instability), the heaped cluster of 2 in HSE06+D3(BJ) (dispersion_reference_change) and the clean slab in HSE06+D3(BJ) (dispersion_reference_change)."]}, "run_times": ["relaxations with a learned potential, and not DFT, 4 runs (131 atoms): 1 to 29 s each on one shared H100.", "search for a cluster's structures on the learned potential PET-MAD-S v1.6.0 (131 atoms): 1,145 s on 8 vCPUs (Intel Xeon).", "search for a cluster's structures on the learned potential PET-OMat-S v1.0.0 (131 atoms): 1,330 s on 8 vCPUs (AMD EPYC).", "r²SCAN+rVV10 points of a first look at a cluster, in the DFT code, 9 runs (131 atoms): 320 to 1,871 s each on 8 vCPUs (AMD EPYC, AMD EPYC 9755, Intel Xeon).", "r²SCAN+rVV10 points of a first look at a cluster (first steps chosen on PET-MAD-S v1.6.0, corrected to them), in the DFT code, 8 runs (131 atoms): 415 to 1,510 s each on 8 vCPUs (AMD EPYC, AMD EPYC 9755, Intel Xeon).", "r²SCAN+rVV10 points of a first look at a cluster (first steps chosen on PET-OMat-S v1.0.0, corrected to them), in the DFT code, 7 runs (131 atoms): 416 to 1,510 s each on 8 vCPUs (AMD EPYC, AMD EPYC 9755, Intel Xeon).", "r²SCAN+rVV10 points that relax a cluster, in the DFT code, 4 runs (131 atoms): 498 to 911 s each on 8 vCPUs (AMD EPYC, AMD EPYC 9755).", "r²SCAN+rVV10 points that relax a cluster (first steps chosen on PET-MAD-S v1.6.0, corrected to them), in the DFT code, 4 runs (131 atoms): 625 to 1,858 s each on 8 vCPUs (AMD EPYC 9755, Intel Xeon).", "r²SCAN+rVV10 points that relax a cluster (first steps chosen on PET-OMat-S v1.0.0, corrected to them), in the DFT code, 3 runs (131 atoms): 2,132 to 4,058 s each on 8 vCPUs (AMD EPYC, Intel Xeon).", "r²SCAN+rVV10 points that relax a cluster, with the search for lower states, in the DFT code, 2 runs (131 atoms): 1,734 to 2,445 s each on 16 vCPUs (AMD EPYC).", "r²SCAN+rVV10 points that relax a cluster, with the search for lower states (first steps chosen on PET-MAD-S v1.6.0, corrected to them), in the DFT code (131 atoms): 2,395 s on 16 vCPUs (Intel Xeon).", "search for a cluster's structures at the lone adatom's depth, on the learned potential PET-MAD-S v1.6.0 (131 atoms): 239 s on 16 vCPUs (AMD EPYC).", "search for a cluster's structures at the lone adatom's depth, on the learned potential PET-OMat-S v1.0.0 (131 atoms): 230 s on 16 vCPUs (Intel Xeon).", "PBEsol points that relax a cluster, with the search for lower states, in the DFT code, 2 runs (131 atoms): 765 to 952 s each on 16 vCPUs (Intel Xeon).", "rev-vdW-DF2 points that relax a cluster, with the search for lower states, in the DFT code, 2 runs (131 atoms): 993 to 1,006 s each on 16 vCPUs (Intel Xeon).", "r²SCAN+rVV10 single points of a cluster lifted off its slab, with the search for lower states, in the DFT code, 2 runs (3 atoms): 1,153 to 1,165 s each on 8 vCPUs (Intel Xeon)."]}